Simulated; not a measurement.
{"formula": "Sc3Cu8Zn", "space_group": "R3m", "property": "relaxed structure and formation energy", "method": {"name": "r²SCAN", "program": "dft", "known_error": "On alloys and other crystals with few anions or none in our tests, it missed measured formation enthalpies by 0.05 eV per atom and volumes by 1.5% on average. Its competing phases and elements may have used any of our builds. Put on one zero, their energies agreed within 0.13 meV per atom in nine of ten, but about one magnetic run in fifty ended in another state."}, "notes": ["A learned potential took the relaxation's first steps, and DFT finished it. No distortion of lower symmetry was looked for, except any that an order of spins or orbitals brings, so the crystal may be unstable against one.", "The hull is built from a list of measured and predicted phases of these elements, in the same method. Most of those were relaxed by a learned potential and then loosely by DFT, which in a few left the potential's cell as it was.", "In our tests the cohesive energies of 22 transition metals missed by 0.4 eV per atom on average, and a compound carries its elements' errors in proportion.", "The states at the Fermi level are averaged over about 0.1 eV.", "A label such as Sc1 counts that element's sites, in the structure's order.", "The formation energy is relative to hcp Sc (ferromagnetic in r²SCAN, unlike the real metal; the moments lower that metal by about 40 meV per Sc atom), fcc Cu and hcp Zn.", "Our list of phases has no other structure of this formula, so none was compared."], "structure": {"cell": {"a": 4.919, "c": 24.36}, "sites": [["Sc", "3a", 0, 0, 0], ["Sc", "3a", 0, 0, 0.1265], ["Sc", "3a", 0, 0, 0.5137], ["Cu", "3a", 0, 0, 0.3179], ["Cu", "3a", 0, 0, 0.8191], ["Cu", "9b", 0.1668, 0.8332, 0.4013], ["Cu", "9b", 0.1686, 0.8314, 0.9021], ["Zn", "3a", 0, 0, 0.6351]], "relaxed_in": "r²SCAN", "before_relaxation": {"source": "a calculated one from the Alexandria database", "space_group": "R3m", "cell": {"a": 4.985, "c": 24.503}, "sites": [["Sc", "3a", 0, 0, 0], ["Sc", "3a", 0, 0, 0.1261], ["Sc", "3a", 0, 0, 0.513], ["Cu", "3a", 0, 0, 0.3177], ["Cu", "3a", 0, 0, 0.8187], ["Cu", "9b", 0.1667, 0.8333, 0.4012], ["Cu", "9b", 0.1685, 0.8315, 0.9016], ["Zn", "3a", 0, 0, 0.6349]]}}, "values": {"formation_energy_eV_per_atom": -0.218, "energy_above_hull_meV_per_atom": 31, "cohesive_energy_eV_per_atom": 3.94, "band_gap_eV": 0.0, "states_at_fermi_level_per_eV_per_atom": 0.61, "unenhanced_sommerfeld_coefficient_mJ_per_K2_per_mol_of_atoms": 1.45, "density_g_per_cm3": 6.91, "volume_Å3_per_atom": 14.18, "magnetic_order": "none", "dimensions_of_bonding": 3, "is_polar": true, "nearest_neighbours_Å": {"Cu–Cu": 2.43, "Sc–Cu": 2.78, "Cu–Zn": 2.81}, "neighbours": {"Sc1": "12 Cu (3 at 2.78, 3 at 2.86 and 6 at 2.97 Å), 3 Zn at 2.94 Å and 1 Sc at 3.08 Å", "Sc2": "12 Cu (6 at 2.84, 3 at 2.91 and 3 at 3.00 Å) and 4 Sc (1 at 3.08 and 3 at 3.13 Å)", "Sc3": "12 Cu (6 at 2.80, 3 at 2.92 and 3 at 3.08 Å), 1 Zn at 2.96 Å and 3 Sc at 3.13 Å", "Cu1": "6 Cu (3 at 2.45 and 3 at 2.48 Å), 3 Sc at 2.86 Å and 3 Zn at 2.87 Å [icosahedron]", "Cu2": "6 Cu (3 at 2.48 and 3 at 2.50 Å) and 6 Sc (3 at 2.91 and 3 at 2.92 Å) [icosahedron]", "Cu3": "6 Cu (4 at 2.46, 1 at 2.48 and 1 at 2.50 Å), 1 Zn at 2.81 Å and 5 Sc (2 at 2.84, 2 at 2.97 and 1 at 3.08 Å) [icosahedron]", "Cu4": "6 Cu at 2.43 to 2.49 Å, 4 Sc (1 at 2.78, 2 at 2.80 and 1 at 3.00 Å) and 2 Zn at 2.94 Å [icosahedron]", "Zn": "12 Cu (3 at 2.81, 3 at 2.87 and 6 at 2.94 Å) and 4 Sc (3 at 2.94 and 1 at 2.96 Å)"}, "lowest_mixture_of_other_formulas": [{"formula": "Sc2Cu7", "space_group": "C2/m", "share_of_atoms": 0.75, "formation_energy_eV_per_atom": -0.219, "structure_is_from": "our own calculations"}, {"formula": "ScCuZn", "space_group": "P-62m", "share_of_atoms": 0.25, "formation_energy_eV_per_atom": -0.338, "structure_is_from": "OQMD"}], "energy_above_that_mixture_meV_per_atom": 31}, "notes_on_the_results": {"notes": ["No lower state came from starting with parallel or opposed spins."]}, "run_times": {"relaxation_and_ground_state": ["The learned potential PET-MAD, first guess at the structure, which DFT may not use (12 atoms): 10 s on 4 vCPUs (Intel Xeon).", "r²SCAN single point, 8 runs (12 atoms): from 15 s (196 k-points, light settings) to 31 s (500 k-points) on 4 vCPUs (AMD EPYC), summing to 3.3 min.", "r²SCAN single point, 4 runs (24 atoms, spin-polarised, light settings): from 16 s (98 k-points) to 52 s (128 k-points) on 16 vCPUs, summing to 2.2 min.", "r²SCAN relaxation (12 atoms, 256 k-points, 5 steps): 10 s on 16 vCPUs (AMD EPYC).", "r²SCAN single point with band energies (12 atoms, 256 k-points, bands at 150 k-points): 34 s on 16 vCPUs (Intel Xeon).", "Together these used 60 vCPU-minutes."]}}